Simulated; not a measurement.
{"formula": "HfPdSn", "space_group": "F-43m", "property": "relaxed structure and ground state", "method": {"name": "LAK", "program": "VASP 6.6.1", "in_general": "The crystal is relaxed with density functional theory in VASP, a plane-wave PAW code, using LAK, a meta-GGA functional, with spin. DFT starts from a learned potential's guess (PET-MAD or PET-OMat) where that lies near the starting structure, and from the starting structure too where the guess goes far. A few collinear magnetic orders are tried wherever a moment survives, and the relaxation keeps the starting symmetry unless such an order lowers it. All this is at 0 K, for perfectly ordered crystals, without zero-point energy, spin–orbit coupling, a Hubbard U or long-range dispersion forces. VASP gives the energies, forces and stresses, and our own optimiser moves the atoms and the cell, with the stress corrected for the finite cutoff."}, "structure": {"cell": {"a": 6.417}, "sites": [["Hf", "4a", 0, 0, 0], ["Pd", "4c", 0.25, 0.25, 0.25], ["Sn", "4b", 0.5, 0.5, 0.5]], "relaxed_in": "LAK", "starting_structure": "a measured one from the Crystallography Open Database", "before_relaxation": {"space_group": "F-43m", "cell": {"a": 6.299}, "sites": [["Hf", "4a", 0, 0, 0], ["Pd", "4c", 0.25, 0.25, 0.25], ["Sn", "4b", 0.5, 0.5, 0.5]]}}, "values": {"volume_Å3_per_atom": 22.02, "density_g_per_cm3": 10.15, "formation_energy_eV_per_atom": -0.588, "band_gap_eV": 0.56, "least_direct_gap_eV": 1.66, "magnetic_order": "none"}, "measured": ["Measured at an unlisted temperature: a = 6.299 Å (Marazza et al., Journal of the Less-Common Metals 39, 341, 1975; COD 1527754). The relaxed volume is 5.7% larger."], "notes_on_the_results": {"notes": ["Relaxed HfPdSn: space group F-43m, 3 atoms in the primitive cell, 22.02 Å³ per atom, 10.15 g/cm³", "Neighbours: Hf has 4 Pd at 2.78 Å and 6 Sn at 3.21 Å. Pd has 4 Hf at 2.78 Å and 4 Sn at 2.78 Å. Sn has 4 Pd at 2.78 Å and 6 Hf at 3.21 Å.", "Formation energy: −0.588 eV per atom, from hcp Hf (space group P6_3/mmc), fcc Pd (space group Fm-3m, ferromagnetic in LAK, unlike the real metal) and grey Sn (space group Fd-3m).", "Magnetism: no moments survive from a start with parallel spins.", "Band gap (LAK): 0.56 eV, indirect, from Γ to X. The least direct gap is 1.66 eV, at a point near k = (0.29, 0.09, 0). Here k is in the reciprocal axes of the conventional cell."]}, "run_times": {"this_calculation": ["VASP, LAK single point, 3 runs (3 atoms): from 32 s (4×4×4 k-mesh, spin-polarised, light settings) to 55 s (8×8×8 k-mesh) on 4 vCPUs (Intel Xeon), summing to 2.2 min.", "The learned potential PET-OMat, finite-difference Hessian to precondition DFT's relaxation (3 atoms): 8 s on 4 vCPUs (AMD EPYC).", "VASP, LAK relaxation (3 atoms, 6×6×6 k-mesh, 4 steps): 1.7 min on 4 vCPUs (Intel Xeon).", "VASP, LAK single point with band energies (3 atoms, 7×7×7 k-mesh, bands at 114 k-points): 2.7 min on 4 vCPUs (Intel Xeon).", "Together these used 27 vCPU-minutes."]}}